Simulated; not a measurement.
{"formula": "Si7C", "space_group": "P-43m", "property": "core-level shift in X-ray photoemission", "of": {"line": "C 1s", "reference": "graphite, in space group 194"}, "method": {"name": "r²SCAN without spin–orbit coupling, with a core electron lifted to the Fermi level on one atom in a supercell of 32 atoms, and the valence electrons relaxed (ΔSCF). Our own script subtracts the reference crystal's result", "program": "VASP 6.6.1", "known_error": "In our tests on 43 lines of metals it missed the measured shifts by 0.3 eV on average, and Pd's and Pt's in intermetallics were about 0.6 too high."}, "notes": ["A positive shift is a higher binding energy than the reference's. The initial-state part is from the level's depth in the ground state, and the screening part is positive where the hole is screened less well than in the reference. Satellites, vibrations and surfaces are left out.", "The level's depth is from the crystal's own cell, and the screening part from two runs of the supercell with the same settings, with the hole and without. There the hole's atom is a species of its own, and the others may have softer PAW files.", "The reference was calculated at its measured structure."], "caution": "Some of these results are doubtful; see the notes after them.", "values": {"binding_energy_from_the_fermi_level_eV": 283.78, "binding_energy_shift_eV": -0.62, "initial_state_part_eV": 0.48, "screening_part_eV": -1.1, "counted_from": "the Fermi level", "reference_counted_from": "the Fermi level"}, "structure": {"cell": {"a": 5.172}, "sites": [["Si", "3c", 0, 0.5, 0.5], ["Si", "4e", 0.2249, 0.2249, 0.2249], ["C", "1a", 0, 0, 0]], "relaxed_in": "r²SCAN", "starting_structure": "an ordered model of a disordered alloy, made by putting other elements into a structure from the Materials Project or the Crystallography Open Database and relaxing it with the learned potential PET-OMat"}, "ground_state": {"method": "r²SCAN", "program": "our DFT code", "energy_above_hull_meV_per_atom": 261, "magnetic_order": "none"}, "notes_on_the_results": {"notes": ["The supercell has few carriers with which to screen the hole, and its Fermi level rises by 0.3 eV, so the energy may be too high by up to that much."]}, "run_times": {"this_property": ["VASP, r²SCAN ground state with its core levels, 2 runs: 19 s (8 atoms, 686 k-points) and 23 s (4 atoms, 7,290 k-points) on 16 vCPUs (AMD EPYC).", "VASP, r²SCAN ΔSCF core-level binding energy from a ground state and a core-hole run, 2 runs: 2.3 min (32 atoms, 4×4×4 k-mesh) and 6.3 min (96 atoms, 48 k-points) on 16 vCPUs (AMD EPYC).", "Together these used 2.5 vCPU-hours.", "Its runs, timed or not, include those on its reference."]}}